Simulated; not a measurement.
{"formula": "C6H12Cl4N2O2Sn", "space_group": "P-1", "property": "electric field gradients and quadrupole couplings", "method": {"name": "r²SCAN+rVV10", "program": "dft", "known_error": "In our tests on 74 crystals, 83 quadrupole couplings of various elements lay typically 10% from the measured ones, and within 25% four times in five, though small ones can be far off."}, "notes": ["The gradients are for atoms at rest. Vzz is the tensor's principal value of largest size. A coupling is the size of eQVzz/h, for the isotope's tabulated quadrupole moment Q (Stone, IAEA, INDC(NDS)-0833, 2021). A site's number counts its element's sites in the structure's order.", "Spin–orbit coupling is left out, which can move the gradients at and beside Sn. In our tests it moved some heavy elements' by next to nothing, and Bi's in Bi₂Se₃ by over half.", "Our tests had no ²H, and no ¹⁴N in a molecule. Where water or a CH₃, NH₃ or NH₄ group turns, a measured coupling is an average, and can be far smaller.", "The remaining notes are on the crystal's structure and ground state.", "In a crystal of molecules, the gap in r²SCAN+rVV10 was typically 35 to 45% narrower than by G₀W₀ in our tests."], "caution": "Some of these results are doubtful; see the notes after them.", "values": {"sites": {"N1": {"Vzz_1e21_V_per_m2": -5.54, "asymmetry": 0.31, "isotope": "14N", "quadrupole_coupling_size_MHz": 2.74, "highest_NQR_line_MHz": 2.27}, "N2": {"Vzz_1e21_V_per_m2": -5.72, "asymmetry": 0.33, "isotope": "14N", "quadrupole_coupling_size_MHz": 2.83, "highest_NQR_line_MHz": 2.36}, "H1": {"Vzz_1e21_V_per_m2": 3.43, "asymmetry": 0.17, "isotope": "2H", "quadrupole_coupling_size_MHz": 0.237, "highest_NQR_line_MHz": 0.188}, "H2": {"Vzz_1e21_V_per_m2": 3.27, "asymmetry": 0.16, "isotope": "2H", "quadrupole_coupling_size_MHz": 0.226, "highest_NQR_line_MHz": 0.179}, "H3": {"Vzz_1e21_V_per_m2": 3.35, "asymmetry": 0.17, "isotope": "2H", "quadrupole_coupling_size_MHz": 0.231, "highest_NQR_line_MHz": 0.183}, "H4": {"Vzz_1e21_V_per_m2": 2.76, "asymmetry": 0.04, "isotope": "2H", "quadrupole_coupling_size_MHz": 0.191, "highest_NQR_line_MHz": 0.145}, "H5": {"Vzz_1e21_V_per_m2": 2.82, "asymmetry": 0.05, "isotope": "2H", "quadrupole_coupling_size_MHz": 0.195, "highest_NQR_line_MHz": 0.149}, "H6": {"Vzz_1e21_V_per_m2": 2.69, "asymmetry": 0.06, "isotope": "2H", "quadrupole_coupling_size_MHz": 0.186, "highest_NQR_line_MHz": 0.142}, "H7": {"Vzz_1e21_V_per_m2": 3.22, "asymmetry": 0.15, "isotope": "2H", "quadrupole_coupling_size_MHz": 0.222, "highest_NQR_line_MHz": 0.175}, "H8": {"Vzz_1e21_V_per_m2": 2.7, "asymmetry": 0.05, "isotope": "2H", "quadrupole_coupling_size_MHz": 0.187, "highest_NQR_line_MHz": 0.143}, "H9": {"Vzz_1e21_V_per_m2": 2.68, "asymmetry": 0.02, "isotope": "2H", "quadrupole_coupling_size_MHz": 0.185, "highest_NQR_line_MHz": 0.14}, "H10": {"Vzz_1e21_V_per_m2": 2.73, "asymmetry": 0.06, "isotope": "2H", "quadrupole_coupling_size_MHz": 0.189, "highest_NQR_line_MHz": 0.144}, "H11": {"Vzz_1e21_V_per_m2": 2.7, "asymmetry": 0.06, "isotope": "2H", "quadrupole_coupling_size_MHz": 0.186, "highest_NQR_line_MHz": 0.142}, "H12": {"Vzz_1e21_V_per_m2": 2.67, "asymmetry": 0.04, "isotope": "2H", "quadrupole_coupling_size_MHz": 0.184, "highest_NQR_line_MHz": 0.14}, "Sn": {"Vzz_1e21_V_per_m2": -27.7, "asymmetry": 0.31}, "C1": {"Vzz_1e21_V_per_m2": 3.95, "asymmetry": 0.54}, "C2": {"Vzz_1e21_V_per_m2": -1.05, "asymmetry": 1.0}, "C3": {"Vzz_1e21_V_per_m2": -0.93, "asymmetry": 0.9}, "C4": {"Vzz_1e21_V_per_m2": 4.64, "asymmetry": 0.35}, "C5": {"Vzz_1e21_V_per_m2": 1.16, "asymmetry": 0.68}, "C6": {"Vzz_1e21_V_per_m2": 4.25, "asymmetry": 0.6}, "O1": {"Vzz_1e21_V_per_m2": 11.5, "asymmetry": 0.83, "isotope": "17O", "quadrupole_coupling_size_MHz": 7.12, "highest_NQR_line_MHz": 1.94}, "O2": {"Vzz_1e21_V_per_m2": 10.4, "asymmetry": 0.72, "isotope": "17O", "quadrupole_coupling_size_MHz": 6.46, "highest_NQR_line_MHz": 1.79}, "Cl1": {"Vzz_1e21_V_per_m2": 18.7, "asymmetry": 0.08, "Vzz_axis": "towards a neighbouring Sn", "isotope": "35Cl", "quadrupole_coupling_size_MHz": 36.9, "highest_NQR_line_MHz": 18.5}, "Cl2": {"Vzz_1e21_V_per_m2": 13.2, "asymmetry": 0.07, "Vzz_axis": "towards a neighbouring Sn", "isotope": "35Cl", "quadrupole_coupling_size_MHz": 26.0, "highest_NQR_line_MHz": 13.0}, "Cl3": {"Vzz_1e21_V_per_m2": 15.9, "asymmetry": 0.15, "Vzz_axis": "towards a neighbouring Sn", "isotope": "35Cl", "quadrupole_coupling_size_MHz": 31.5, "highest_NQR_line_MHz": 15.8}, "Cl4": {"Vzz_1e21_V_per_m2": 35.2, "asymmetry": 0.04, "Vzz_axis": "towards a neighbouring C", "isotope": "35Cl", "quadrupole_coupling_size_MHz": 69.5, "highest_NQR_line_MHz": 34.8}}}, "structure": {"cell": {"a": 7.247, "b": 9.042, "c": 10.298, "alpha": 91.74, "beta": 104.95, "gamma": 97.28}, "sites": [["N", "2i", 0.0429, 0.3521, 0.2512], ["N", "2i", 0.3237, 0.0259, 0.6103], ["H", "2i", 0.0125, 0.2397, 0.2522], ["H", "2i", 0.0596, 0.5901, 0.8024], ["H", "2i", 0.2101, 0.0115, 0.6515], ["H", "2i", 0.2482, 0.8801, 0.0369], ["H", "2i", 0.2772, 0.687, 0.0312], ["H", "2i", 0.3069, 0.2099, 0.3714], ["H", "2i", 0.315, 0.9757, 0.5188], ["H", "2i", 0.3331, 0.6968, 0.5849], ["H", "2i", 0.397, 0.3659, 0.4877], ["H", "2i", 0.3954, 0.5332, 0.6671], ["H", "2i", 0.4052, 0.104, 0.8629], ["H", "2i", 0.4315, 0.2779, 0.7965], ["Sn", "2i", 0.1104, 0.7475, 0.2262], ["C", "2i", 0.2195, 0.4191, 0.3042], ["C", "2i", 0.2969, 0.7878, 0.0963], ["C", "2i", 0.3665, 0.328, 0.3811], ["C", "2i", 0.4445, 0.6503, 0.6575], ["C", "2i", 0.5017, 0.8243, 0.1845], ["C", "2i", 0.4862, 0.1046, 0.6789], ["O", "2i", 0.2706, 0.5568, 0.2977], ["O", "2i", 0.3705, 0.8752, 0.3711], ["Cl", "2i", 0.0109, 0.2879, 0.5792], ["Cl", "2i", 0.0192, 0.0081, 0.8022], ["Cl", "2i", 0.1754, 0.3987, 0.9217], ["Cl", "2i", 0.4678, 0.745, 0.8186]], "relaxed_in": "r²SCAN+rVV10", "starting_structure": "a measured one from the Crystallography Open Database"}, "ground_state": {"method": "r²SCAN+rVV10", "program": "dft", "energy_above_hull_meV_per_atom": 160, "magnetic_order": "none"}, "notes_on_the_results": {"notes": ["By Löwdin's projections, Cl1's p orbital along the axis of Vzz holds 1.61 electrons, and the two across it 1.94 each on average; Cl3's p orbital along the axis of Vzz holds 1.64 electrons, and the two across it 1.93 each on average; Cl4's p orbital along the axis of Vzz holds 1.29 electrons, and the two across it 1.97 each on average. These counts move charge from anions to cations, so they compare only between sites with like neighbours, and to about 0.03 electron. In our tests such counts followed large changes of a gradient, but not always those of about 10%.", "Where the asymmetry is near 1, Vzz's sign and axis say little."]}, "run_times": {"this_property": ["r²SCAN+rVV10 single point with electric field gradients (54 atoms, 72 k-points): 30 s on 16 vCPUs (Intel Xeon).", "r²SCAN+rVV10 single point (54 atoms, 72 k-points): 48 s on 16 vCPUs (AMD EPYC).", "Together these used 21 vCPU-minutes."]}}